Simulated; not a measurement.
{"formula": "CsPmMnBr6", "space_group": "P312", "property": "effective masses", "method": {"name": "r²SCAN+U+rVV10 without spin–orbit coupling or phonons, as the bare bands' conductivity masses, averaged over each edge's carriers at 300 K", "program": "Our DFT code and BoltzTraP2 26.3.1"}, "notes": ["A carrier's mass is the harmonic mean over directions.", "The distance to the next band is the least at one k-point, among the states within 0.1 eV of the edge.", "A density-of-states mass is that of one band with both spins which would hold as many carriers.", "Real 4f levels, which are left out, can lie within the gap, and then take the place of a band edge.", "The moments are held in their order, which a real crystal may have lost at 300 K. Another order, even of nearly the same energy, can halve or double a heavy mass.", "These masses can depend strongly on the U, and with the same U two codes differed by a quarter in one of our tests. Real carriers in such a crystal may hop as small polarons, which are left out.", "Coordinates of k are in the reciprocal axes of the conventional cell.", "The remaining notes are on the crystal's structure and ground state.", "Pm is calculated as trivalent, with its 4f electrons held in the core, so their moment and levels are left out. Its PAW file is pslibrary's, regenerated with an added f projector that was set by agreement with VASP.", "In our tests on five chlorides and bromides, the gap in r²SCAN with a U was up to 1.5 eV too narrow.", "r²SCAN+U+rVV10 can choose the wrong magnetic order, or give one to a crystal that really has none."], "caution": "Some of these results are doubtful; see the notes after them.", "structure": {"cell": {"a": 7.195, "c": 7.923}, "sites": [["Cs", "1a", 0, 0, 0], ["Pm", "1d", "1/3", "2/3", 0.5], ["Mn", "1f", "2/3", "1/3", 0.5], ["Br", "6l", 0.3805, 0.0175, 0.2965]], "relaxed_in": "r²SCAN+U+rVV10 (U = 1.7 eV on Mn)", "starting_structure": "a calculated one from the Alexandria database"}, "values": {"electron_mass_mₑ": 1.3, "electron_masses_by_direction_mₑ": {"in the ab plane": 0.99, "along c": 3.5}, "electron_density_of_states_mass_mₑ": 0.77, "effective_density_of_conduction_states_at_300_K_per_cm3": 1.7e+19, "conduction_bottom_at": "Γ", "distance_to_the_next_conduction_band_of_its_spin_eV": 0.48, "distance_to_the_conduction_bottom_of_the_other_spin_eV": 0.14, "hole_mass_mₑ": 7.7, "hole_masses_by_direction_mₑ": {"in the ab plane": 7.0, "along c": 9.6}, "hole_density_of_states_mass_mₑ": 6.1, "effective_density_of_valence_states_at_300_K_per_cm3": 3.7e+20, "valence_top_at": "near k = (0, 0, 0.17)", "distance_to_the_next_valence_band_of_its_spin_eV": 0.0, "distance_to_the_valence_top_of_the_other_spin_eV": 0.62}, "ground_state": {"method": "r²SCAN+U+rVV10", "program": "our DFT code", "energy_above_hull_meV_per_atom": 66, "magnetic_order_without_4f_moments": "ferromagnetic", "kind_of_order_is_decided_in_this_method": false}, "notes_on_the_results": {"notes": ["The remaining notes are on the crystal's structure and ground state.", "The magnetic order is undecided, since the lowest states are too close to rank with confidence. The spins lie 7.2 Å or more apart and hardly couple, so they would be paramagnetic at all but the lowest temperatures.", "The gap depends on the order: in r²SCAN+U+rVV10 and on the same k-points, another state, with opposed spins and no net moment, has a gap that is 0.16 eV wider."], "on_the_method": {"known_error": "We have no test on magnets or on bands as narrow as its holes', whose masses depend strongly on the functional and the U, and whose real carriers often hop as small polarons."}}, "run_times": {"this_property": ["Our DFT code, r²SCAN+U+rVV10 single point with band energies, 6 runs (9 atoms, 192 k-points, spin-polarised): from 11 s (bands at 33 k-points) to 46 s (bands at 320 k-points) on 16 vCPUs (AMD EPYC), summing to 2.1 min.", "BoltzTraP2, band interpolation and Boltzmann transport (9 atoms, 7 bands, 220 irreducible k-points): 4 s on 4 vCPUs (AMD EPYC).", "Together these used 34 vCPU-minutes."]}}